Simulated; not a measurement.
{"film": "amorphous InGaZnO₄ of low density (5.53 g/cm³)", "defect": "one added H", "method": "Plane-wave PAW DFT in VASP 6.6.1, with the potentials In_d, Ga_d_GW, Zn, O and H, at 450 eV, in a periodic amorphous cell of about 72 metal atoms, made self-consistent at the one k-point (¼, ¼, ¼). Each run begins with a rough one in PBEsol, which in a charged cell gives a BRMIX warning, as it starts from neutral atoms. Every run is a single point at a structure that r²SCAN relaxed in our DFT code, in a cell that a learned potential had quenched. A defect's structure is a minimum from a search about one site. It needn't be the lowest there, nor its charge the stable one. The cell has one defect for about 100 O, and a uniform background cancels any charge. Its O are matched to the perfect film's by the least movement, which also names any vacant site, and a distance from the defect is from the nearest of that site and its H. r²SCAN and LAK are meta-GGAs, and HSE06 is a screened hybrid. A shift is a core electron's binding energy, as XPS sees it, less its element's mean in the perfect cell. An initial-state shift has no hole, and is that of the depth of r²SCAN's 1s level, for the metals too. A shift with the hole comes from the cost in total energy of taking an electron from one atom's O 1s, In 3d, Ga 2p or Zn 2p shell and out of the cell, while the valence electrons relax, without spin, and the atoms and the other core electrons are held. That cost less the 1s level's depth is set against its mean over eight O, or two atoms of that metal, drawn at random from the perfect cell, and the difference is added to the initial-state shift. A defect's cell is aligned with the perfect one on the levels of the half of the atoms that lie furthest from the defect. The atoms described are any hydroxyl's O, the nearest metal to any H on metal and, where electrons are trapped, the nearby metal or pair of metals whose spheres gain most s electrons in r²SCAN. Beside an H, those must also match the metals that hold the electrons in our DFT code. If that leaves no O or no metal, the most changed one is added, which is that within 4 Å whose 1s level the defect moves most, up or down. In, Ga and Zn count as bonded to O within 2.65, 2.35 and 2.5 Å, and to H within 2.45, 2.2 and 2.25, and H to O within 1.3.", "film's_making": "The film is modelled by 8 cubic, periodic and stoichiometric cells of 168 atoms, with no surface and no hydrogen of their own. A learned potential cooled each from a melt, at 10 K/ps from 1,900 to 700 K, in a swollen box that it then released, which left it less dense, with wider voids. r²SCAN relaxed the cells to zero pressure, though a cube keeps a shear stress of about 1 GPa, and aged them: it put a vacancy (neutral, and +2) or a proton at each O, or a hydride beside each metal atom, relaxed, undid that and relaxed again, and kept any form that was over 0.04 eV lower with no O–O or metal–metal bond. A wider search can still find lower ones. A sputtered or ALD film isn't made so, and its structure may differ.", "known_errors": "An initial-state shift can have the wrong sign beside a defect: in our first 450 or so defects, r²SCAN's hole added 0.4 to 1.0 eV at a hydroxyl, and took 0.3 to 1.0 eV from a metal with trapped electrons, 0.2 ± 0.1 from a hydride's metal and 0.1 ± 0.2 from an O beside a vacancy. Beside a charged defect that was alone, with no free carriers, the shifts would be roughly 0.2 eV higher for each positive charge and lower for each negative one, which can be 100% of them, and that isn't added. The few drawn atoms leave the zero of the shifts with a hole unsure by about 0.04 eV, or 8% of a shift of 0.5 eV. In five defects' cells, a cutoff of 600 eV or four k-points moved r²SCAN's shifts by at most 0.01 eV, or 2% of their mean size. Between gases, such shifts were within about 5% of those of PySCF with all electrons, though each metal had only two or three gases. No larger cell was tried, and no second code has repeated a film.", "lab_check": "Against hydroxyls' measured O 1s shifts in eight crystalline hydroxides and oxyhydroxides, r²SCAN's were 14% (0.16 eV) off on average, mostly too small, which passes our bar of 25%. LAK's and HSE06's were 12% off. In amorphous InGaZnO₄, ZnGa₂O₄ and ZnAl₂O₄, seven separations of O 1s from a metal's line, less the same in that metal's own oxide, were 92% (0.23 eV) off in r²SCAN, which misses that bar, though the sources themselves scatter by 0.1 to 0.3 eV. The shifts of metal–metal bonds in GaSe and InSe had the right sign and were 33% too small, but are too few for a test. No shift at a vacancy or a hydride was checked.", "series": "XPS shifts: added H atoms in amorphous InGaZnO₄ of low density (5.53 g/cm³)", "cell": {"name": "cell 7, site 120", "atoms_with_no_defect": "In24 Ga24 Zn24 O96", "side_Å": 13.14, "film's_density_g/cm³": 5.53}, "charge": "−1", "hydrogen_is": "H on metal", "atoms_within_4_Å_of_the_defect_or_described_below,_by_their_numbers_in_this_cell,_xyz_in_Å": "H 168: 0.00 0.00 0.00; In 5: 0.80 -0.10 1.68; In 17: -0.94 1.32 -1.69; O 106: 0.77 2.57 -0.90; O 141: -1.95 2.14 -0.09; O 91: 2.02 -1.77 1.26; O 131: 0.02 1.76 2.41; O 120: -2.52 -0.28 -1.68; O 95: 0.09 0.18 -3.05; O 127: -2.42 -1.72 0.97; O 119: 2.60 0.96 1.50; Ga 43: -2.35 -1.94 -0.84; In 21: -0.29 3.04 0.90; O 126: -0.64 -0.77 3.13; O 98: 3.08 -0.03 -1.13; In 0: 2.75 1.85 -0.39; O 93: -0.23 -3.37 0.77; Zn 49: -1.13 -2.50 2.22; O 90: -1.13 -2.76 -1.96; Ga 37: -0.25 -1.63 -3.18; Zn 60: -1.62 1.00 3.12; Ga 28: 1.61 -3.39 0.42; Zn 55: 3.72 -1.35 0.19", "about_this_form": ["This form came from a search for H on metal, which usually isn't the lowest at this charge: in r²SCAN a hydroxyl beside a metal–metal bond is often lower."], "atoms": [{"line": "O 1s of atom 93", "is": "the most changed O within 4 Å", "neighbours_(and_how_many_O_each_metal_has)": "Ga at 1.82 Å (5 O), Ga at 1.88 Å (5 O), Zn at 1.92 Å (4 O)", "from_the_defect_Å": 3.46, "in_the_perfect_film": "Ga at 1.84 Å (5 O), Ga at 1.85 Å (6 O), Zn at 1.89 Å (4 O)", "moved_from_there_Å": 0.15, "initial-state_shift_in_r²SCAN_eV": -0.26, "of_which_the_change_from_the_perfect_film_eV": 0.33, "shift_with_the_hole_eV": {"r²SCAN": 0.02, "LAK": 0.01, "HSE06": -0.01}}, {"line": "In 3d of atom 5", "is": "the nearest metal to an H on metal", "neighbours": "O at 2.10, 2.11, 2.14 and 2.15 Å; H at 1.86 Å; nearest metal Zn at 3.03 Å", "from_the_defect_Å": 1.86, "in_the_perfect_film": "O at 2.07, 2.07, 2.07, 2.14 and 2.21 Å; nearest metal Zn at 3.08 Å", "moved_from_there_Å": 0.71, "initial-state_shift_in_r²SCAN_eV": -0.54, "of_which_the_change_from_the_perfect_film_eV": -0.27, "shift_with_the_hole_eV": {"r²SCAN": -0.68, "LAK": -0.72, "HSE06": -0.73}}], "other_atoms_within_4_Å": {"columns": "the atom (and its neighbours), its distance from the defect in Å, its initial-state shift in r²SCAN, and the change in that from the perfect film, in eV", "rows": ["In 17 (5 O and 1 H, was 5 O) 2.34 -0.08 -0.20", "O 106 (In3Zn) 2.83 0.42 -0.04", "O 141 (In3) 2.90 -0.49 -0.23", "O 91 (In2GaZn) 2.96 -0.60 -0.19", "O 131 (In2Zn) 2.98 -0.91 -0.33", "O 120 (In2Ga, was In2Ga2) 3.04 0.19 -0.30", "O 95 (InGaZn) 3.05 -0.04 -0.01", "O 127 (InGaZn) 3.12 -0.21 -0.10", "O 119 (In2Ga) 3.15 -0.50 -0.18", "Ga 43 (4 O) 3.17 0.06 -0.18", "In 21 (5 O) 3.18 -0.17 -0.05", "O 126 (In2Zn2) 3.28 -0.29 -0.15", "O 98 (InGaZn) 3.28 -0.21 0.01", "In 0 (5 O) 3.34 -0.04 -0.05", "Zn 49 (4 O) 3.53 -0.13 0.02", "O 90 (InGa2, was InGa3) 3.57 0.00 -0.14", "Ga 37 (4 O, was 5 O) 3.59 -0.17 -0.22", "Zn 60 (4 O) 3.66 -0.47 -0.13", "Ga 28 (5 O) 3.78 -0.43 0.04", "Zn 55 (5 O) 3.97 -0.24 -0.01"]}, "initial-state_shifts_in_r²SCAN_of_the_cell's_96_O": {"mean_change_from_the_perfect_film_of_the_12_within_4_Å_eV": -0.11, "greatest_eV": {"here": 0.65, "at_the_same_sites_in_the_perfect_film": 0.65}, "number_over_+0.8_eV": {"here": 0, "at_the_same_sites_in_the_perfect_film": 0}}, "rough_addition_to_the_shifts_beside_the_defect_if_it_were_alone,_with_no_background_or_free_carriers,_as_a_point_charge_in_the_film's_calculated_static_permittivity_eV": -0.23, "mean_seconds_for_one_hole_on_16_vCPUs,_with_the_last_two_starting_from_r²SCAN's_orbitals": {"the start in PBEsol": 274, "r²SCAN": 470, "LAK": 606, "HSE06": 2984}, "run_times": ["r²SCAN ground state, with core levels and field gradients, in VASP, 2 runs (168 to 169 atoms): 681 to 1,029 s each on 16 vCPUs (AMD EPYC, Intel Xeon).", "single points with a core hole in r²SCAN, then LAK, then HSE06, in VASP, 2 runs (169 atoms): 4,101 to 4,569 s each on 16 vCPUs (AMD EPYC).", "LAK ground state, with core levels and field gradients, in VASP (169 atoms): 832 s on 16 vCPUs (AMD EPYC).", "HSE06 ground state, with core levels and field gradients, in VASP (169 atoms): 3,495 s on 16 vCPUs (Intel Xeon)."]}